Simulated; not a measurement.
{"formula": "YSc4Ru5", "space_group": "P4/mmm", "property": "relaxed structure and formation energy", "method": {"name": "r²SCAN", "program": "dft", "known_error": "On alloys and other crystals with few anions or none in our tests, it missed measured formation enthalpies by 0.05 eV per atom and volumes by 1.5% on average. Its competing phases and elements may have used any of our builds. Put on one zero, their energies agreed within 0.13 meV per atom in nine of ten, but about one magnetic run in fifty ended in another state."}, "notes": ["A learned potential took the relaxation's first steps, and DFT finished it. No distortion of lower symmetry was looked for, except any that an order of spins or orbitals brings, so the crystal may be unstable against one.", "The hull is built from a list of measured and predicted phases of these elements, in the same method. Most of those were relaxed by a learned potential and then loosely by DFT, which in a few left the potential's cell as it was.", "In our tests the cohesive energies of 22 transition metals missed by 0.4 eV per atom on average, and a compound carries its elements' errors in proportion.", "The states at the Fermi level are averaged over about 0.1 eV.", "A label such as Sc1 counts that element's sites, in the structure's order.", "The formation energy is relative to hcp Y (ferromagnetic in r²SCAN, unlike the real metal; the moments lower that metal by about 40 meV per Y atom), hcp Sc (ferromagnetic in r²SCAN, unlike the real metal; the moments lower that metal by about 40 meV per Sc atom) and hcp Ru.", "Our list of phases has no other structure of this formula, so none was compared."], "structure": {"cell": {"a": 3.23, "c": 16.203}, "sites": [["Y", "1a", 0, 0, 0], ["Sc", "2g", 0, 0, 0.2064], ["Sc", "2g", 0, 0, 0.4022], ["Ru", "1d", 0.5, 0.5, 0.5], ["Ru", "2h", 0.5, 0.5, 0.11], ["Ru", "2h", 0.5, 0.5, 0.3044]], "relaxed_in": "r²SCAN", "before_relaxation": {"source": "a calculated one from the Alexandria database", "space_group": "P4/mmm", "cell": {"a": 3.253, "c": 16.26}, "sites": [["Y", "1a", 0, 0, 0], ["Sc", "2g", 0, 0, 0.2068], ["Sc", "2g", 0, 0, 0.4023], ["Ru", "1d", 0.5, 0.5, 0.5], ["Ru", "2h", 0.5, 0.5, 0.1109], ["Ru", "2h", 0.5, 0.5, 0.3049]]}}, "values": {"formation_energy_eV_per_atom": -0.489, "energy_above_hull_meV_per_atom": 23, "cohesive_energy_eV_per_atom": 5.66, "band_gap_eV": 0.0, "states_at_fermi_level_per_eV_per_atom": 0.78, "unenhanced_sommerfeld_coefficient_mJ_per_K2_per_mol_of_atoms": 1.83, "density_g_per_cm3": 7.6, "volume_Å3_per_atom": 16.91, "magnetic_order": "none", "dimensions_of_bonding": 3, "is_polar": false, "nearest_neighbours_Å": {"Sc–Ru": 2.77, "Y–Ru": 2.9}, "neighbours": {"Y": "8 Ru at 2.90 Å, 4 Y at 3.23 Å and 2 Sc at 3.34 Å", "Sc1": "8 Ru (4 at 2.77 and 4 at 2.78 Å), 5 Sc (1 at 3.17 and 4 at 3.23 Å) and 1 Y at 3.34 Å", "Sc2": "8 Ru at 2.78 Å and 6 Sc (2 at 3.17 and 4 at 3.23 Å)", "Ru1": "8 Sc at 2.78 Å and 6 Ru (2 at 3.17 and 4 at 3.23 Å)", "Ru2": "4 Sc at 2.77 Å, 4 Y at 2.90 Å and 5 Ru (1 at 3.15 and 4 at 3.23 Å)", "Ru3": "8 Sc at 2.78 Å and 6 Ru (1 at 3.15, 1 at 3.17 and 4 at 3.23 Å)"}, "lowest_mixture_of_other_formulas": [{"formula": "ScRu", "space_group": "Pm-3m", "share_of_atoms": 0.8, "formation_energy_eV_per_atom": -0.559, "structure_is_from": "the Materials Project"}, {"formula": "Y3Ru2", "space_group": "I4/mmm", "share_of_atoms": 0.125, "formation_energy_eV_per_atom": -0.331, "structure_is_by_analogy": true}, {"formula": "YRu2", "space_group": "P6_3/mmc", "share_of_atoms": 0.075, "formation_energy_eV_per_atom": -0.314, "structure_is_from": "the Materials Project"}], "energy_above_that_mixture_meV_per_atom": 23}, "notes_on_the_results": {"notes": ["No lower state came from starting with parallel or opposed spins."]}, "run_times": {"relaxation_and_ground_state": ["The learned potential PET-MAD, first guess at the structure, which DFT may not use (10 atoms): 11 s on 4 vCPUs (Intel Xeon).", "r²SCAN single point, 10 runs (10 atoms): from 7 s (256 k-points, light settings) to 28 s (256 k-points, spin-polarised, light settings) on 4 vCPUs (AMD EPYC), summing to 2.5 min.", "r²SCAN single point, 2 runs (20 atoms, 128 k-points, spin-polarised, light settings): 12 to 13 s each on 16 vCPUs (AMD EPYC).", "r²SCAN relaxation, 2 runs (10 atoms, 4 steps): 9 s (256 k-points) and 9 s (484 k-points) on 16 vCPUs (AMD EPYC).", "r²SCAN single point with band energies (10 atoms, 288 k-points, bands at 145 k-points): 11 s on 16 vCPUs (AMD EPYC).", "Together these used 25 vCPU-minutes."]}}